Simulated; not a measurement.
{"material": "amorphous W₄₉Ni₃₀N₂₁", "nominal_atomic_percent": {"N": 21.0, "Ni": 30.0, "W": 49.0}, "how_its_cells_were_made": "The learned potential PET-MAD-S 1.6 cooled 6 melts of about 100 atoms (starting temperature 3300 to 4100 K) at 74 to 90 K/ps, with its pressure corrected to DFT's, to 45% of their starting temperature, and then to 300 K in a few ps. VASP, in r²SCAN at one k-point, without spin, then relaxed each glass's atoms and volume at 0 K. Springs keep nitrogen atoms from pairing while a cell is hot, so a real melt might lose that nitrogen as gas. So fast a quench leaves more disorder than a real glass has, and the composition may really crystallise or unmix.", "cell": "Number 3 of 6. One cell's values scatter about the glass's.", "atoms_in_the_cell": {"N": 20, "Ni": 29, "W": 47}, "structure": {"method": "A learned potential's quench, relaxed in r²SCAN by VASP.", "cubic_cell_side_angstrom": 10.652, "positions_angstrom": {"N": [[5.11, 3.03, 8.67], [0.19, 6.63, 4.86], [10.36, 4.75, 6.74], [0.41, 8.22, 7.41], [2.33, 10.07, 1.95], [5.13, 10.37, 2.0], [1.49, 3.46, 1.81], [3.26, 4.3, 0.09], [2.1, 10.61, 7.28], [6.78, 4.59, 6.66], [10.24, 3.97, 10.53], [7.07, 5.78, 9.09], [4.93, 3.08, 5.93], [9.06, 9.84, 6.32], [2.9, 9.45, 9.54], [2.91, 7.0, 10.39], [9.82, 4.79, 3.33], [2.48, 4.71, 4.1], [2.44, 0.9, 4.8], [8.0, 6.77, 5.99]], "Ni": [[7.22, 1.43, 5.34], [8.25, 9.31, 0.36], [0.03, 1.05, 0.13], [6.07, 8.04, 7.44], [10.27, 9.58, 9.71], [5.65, 5.61, 2.76], [6.32, 7.74, 3.5], [4.81, 1.06, 8.45], [5.78, 3.56, 1.55], [6.61, 3.25, 9.94], [8.3, 9.25, 8.09], [8.61, 0.36, 1.99], [10.6, 1.87, 8.52], [7.33, 7.55, 9.61], [7.58, 3.92, 5.01], [4.92, 8.73, 5.33], [1.48, 6.74, 0.86], [5.98, 10.54, 6.64], [2.49, 8.36, 5.24], [8.42, 0.88, 7.27], [1.16, 3.99, 7.66], [7.82, 6.95, 1.59], [9.7, 7.37, 8.52], [8.57, 3.03, 8.6], [10.57, 1.33, 2.57], [9.51, 2.95, 3.83], [5.26, 3.72, 4.14], [0.37, 5.57, 9.48], [3.2, 2.97, 8.2]], "W": [[3.29, 4.21, 5.95], [5.92, 5.74, 0.22], [0.04, 4.95, 1.59], [8.9, 8.81, 3.01], [9.87, 7.45, 0.39], [8.59, 5.32, 7.35], [4.01, 10.45, 0.25], [6.57, 2.67, 7.27], [8.51, 0.7, 9.68], [9.33, 0.47, 4.61], [4.54, 7.87, 9.48], [4.53, 1.65, 2.58], [7.57, 8.73, 5.58], [2.12, 1.39, 1.43], [8.84, 6.44, 4.18], [6.06, 6.1, 5.47], [0.14, 10.29, 7.36], [3.91, 7.12, 1.57], [0.35, 9.57, 1.46], [7.18, 2.19, 3.12], [3.78, 9.1, 3.08], [1.0, 7.51, 3.15], [5.37, 5.12, 8.22], [6.43, 10.3, 3.64], [10.48, 8.55, 5.4], [1.54, 8.03, 9.17], [6.26, 9.88, 9.24], [1.16, 10.22, 3.96], [3.39, 4.33, 2.1], [8.72, 2.68, 0.72], [6.04, 8.63, 1.13], [3.79, 6.96, 6.9], [2.0, 2.64, 3.78], [1.19, 6.43, 6.9], [3.69, 6.41, 4.22], [1.65, 1.82, 6.46], [4.19, 2.47, 10.48], [2.11, 0.79, 9.18], [9.77, 2.73, 6.32], [3.83, 9.62, 7.55], [7.94, 4.61, 2.38], [6.51, 1.0, 0.76], [2.89, 5.45, 9.09], [4.38, 1.38, 5.17], [0.51, 4.59, 4.87], [8.59, 5.19, 10.21], [1.48, 3.27, 10.25]]}}, "density": {"method": "The volume that VASP's r²SCAN gave after the learned potential's quench.", "known_error": "Against 31 measured amorphous metals it was 3% high on average, and its root-mean-square error in a change was 9%.", "g_per_cm3": 14.6}, "resistivity": {"method": "Calculated by the Kubo–Greenwood formula, in r²SCAN without spin, by our plane-wave PAW DFT code, at 500 eV on a shifted 3×3×3 mesh. The formula's delta function is broadened to a half-width of 0.1 eV at 1/e of its height. The conductivity is averaged over the axes. The structure is VASP's relaxed one, with no thermal motion, so the temperature enters only by the Fermi function. Spin–orbit coupling, localisation beyond the cell, and a real sample's impurities, voids and surfaces are left out.", "known_error": "It narrowly missed our bar on 93 measured amorphous metals with under 40% of Mn, Fe and Co. It was about 10% low on average, and the root-mean-square error of the logarithm was 26% (32% among films), against 53% for one constant. By a split made afterwards, the 71 that are based on transition metals give 21% against 28%, with 83% of clearly different pairs in the right order, where our bar is 85%. All ten that measure over 300 µΩ cm came out at 0.4 to 0.7 of that. Only one of the 93 held nitrogen, and none was a boride or phosphide of an early transition metal.", "at_300_k_microohm_cm": 176.0, "at_other_broadenings_microohm_cm": {"0.05 eV": 179.0, "0.2 eV": 170.0, "0.4 eV": 165.0}, "notes_on_the_results": {"cautions": ["Among the checked alloys that were calculated at 100 to 200 µΩ cm, one constant did as well as this method (22%), so a small difference from another such alloy may not be real."]}}, "density_of_states": {"method": "Our sums over the same levels, in r²SCAN without spin, by our plane-wave PAW DFT code, each broadened by exp(−x²/s²) with s = 0.15 eV, and counting both spins.", "known_error": "It wasn't checked against measurements. A measured Sommerfeld coefficient is larger than the bare one, by the electrons' coupling to vibrations and spins.", "at_the_fermi_level_per_ev_and_atom": 0.61}, "run_times": ["r²SCAN ground state and Kubo–Greenwood sums in our DFT code (96 atoms): 186 s on 16 vCPUs (AMD EPYC)."]}